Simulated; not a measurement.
{"formula": "Pd3CuZn2", "space_group": "Cmmm", "property": "relaxed structure and formation energy", "method": {"name": "r²SCAN", "program": "dft", "known_error": "On alloys and other crystals with few anions or none in our tests, it missed measured formation enthalpies by 0.05 eV per atom and volumes by 1.5% on average. Its competing phases and elements may have used any of our builds. Put on one zero, their energies agreed within 0.13 meV per atom in nine of ten, but about one magnetic run in fifty ended in another state."}, "notes": ["A learned potential took the relaxation's first steps, and DFT finished it. No distortion of lower symmetry was looked for, except any that an order of spins or orbitals brings, so the crystal may be unstable against one.", "The hull is built from a list of measured and predicted phases of these elements, in the same method. Most of those were relaxed by a learned potential and then loosely by DFT, which in a few left the potential's cell as it was.", "In our tests the cohesive energies of 22 transition metals missed by 0.4 eV per atom on average, and a compound carries its elements' errors in proportion.", "The states at the Fermi level are averaged over about 0.1 eV.", "A label such as Pd1 counts that element's sites, in the structure's order.", "The formation energy is relative to fcc Pd (ferromagnetic in r²SCAN, unlike the real metal; the moments lower that metal by about 10 meV per Pd atom), fcc Cu and hcp Zn.", "Our list of phases has no other structure of this formula, so none was compared."], "structure": {"cell": {"a": 4.28, "b": 12.834, "c": 5.957}, "sites": [["Pd", "4k", 0, 0, 0.2491], ["Pd", "8n", 0, 0.334, 0.25], ["Cu", "4i", 0, 0.1687, 0], ["Zn", "2b", 0.5, 0, 0], ["Zn", "2c", 0.5, 0, 0.5], ["Zn", "4j", 0, 0.167, 0.5]], "relaxed_in": "r²SCAN", "before_relaxation": {"source": "a calculated one from the Alexandria database", "space_group": "Cmmm", "cell": {"a": 4.358, "b": 13.042, "c": 5.997}, "sites": [["Pd", "4k", 0, 0, 0.249], ["Pd", "8n", 0, 0.3338, 0.2499], ["Cu", "4i", 0, 0.1687, 0], ["Zn", "2b", 0.5, 0, 0], ["Zn", "2c", 0.5, 0, 0.5], ["Zn", "4j", 0, 0.1668, 0.5]]}}, "values": {"formation_energy_eV_per_atom": -0.472, "energy_above_hull_meV_per_atom": 7, "cohesive_energy_eV_per_atom": 3.66, "band_gap_eV": 0.0, "states_at_fermi_level_per_eV_per_atom": 0.3, "unenhanced_sommerfeld_coefficient_mJ_per_K2_per_mol_of_atoms": 0.7, "density_g_per_cm3": 10.43, "volume_Å3_per_atom": 13.63, "magnetic_order": "none", "dimensions_of_bonding": 3, "is_polar": false, "nearest_neighbours_Å": {"Pd–Cu": 2.59, "Pd–Zn": 2.6}, "neighbours": {"Pd1": "6 Zn (2 at 2.60 and 4 at 2.61 Å), 2 Cu at 2.62 Å and 6 Pd (1 at 2.97, 1 at 2.99 and 4 at 3.02 Å)", "Pd2": "3 Cu (1 at 2.59 and 2 at 2.61 Å), 5 Zn (2 at 2.60 and 3 at 2.61 Å) and 6 Pd (2 at 2.98, 2 at 3.02 and 2 at 3.04 Å)", "Cu": "8 Pd (2 at 2.59, 4 at 2.61 and 2 at 2.62 Å), 4 Zn (2 at 2.98 and 2 at 3.04 Å) and 2 Cu at 2.99 Å", "Zn1": "8 Pd at 2.60 Å, 2 Zn at 2.98 Å and 4 Cu at 3.04 Å", "Zn2": "8 Pd (4 at 2.60 and 4 at 2.61 Å) and 6 Zn (2 at 2.98 and 4 at 3.03 Å)", "Zn3": "8 Pd at 2.61 Å, 2 Cu at 2.98 Å and 4 Zn (2 at 3.02 and 2 at 3.03 Å)"}, "lowest_mixture_of_other_formulas": [{"formula": "Pd2CuZn", "space_group": "Fm-3m", "share_of_atoms": 0.667, "formation_energy_eV_per_atom": -0.421, "structure_is_from": "the Materials Project"}, {"formula": "PdZn", "space_group": "P4/mmm", "share_of_atoms": 0.333, "formation_energy_eV_per_atom": -0.596, "structure_is_from": "the Materials Project"}], "energy_above_that_mixture_meV_per_atom": 7}, "notes_on_the_results": {"notes": ["The relaxed crystal is itself among the listed phases, one from Alexandria.", "No lower state came from starting with parallel spins."]}, "run_times": {"relaxation_and_ground_state": ["The learned potential PET-MAD, first guess at the structure, which DFT may not use (12 atoms): 15 s on 4 vCPUs (AMD EPYC).", "r²SCAN single point, 5 runs (12 atoms): from 12 s (192 k-points, light settings) to 46 s (540 k-points) on 4 vCPUs (Intel Xeon), summing to 2.2 min.", "r²SCAN relaxation, 2 runs (12 atoms): 13 s (216 k-points, 6 steps) and 30 s (540 k-points, 4 steps) on 16 vCPUs (Intel Xeon).", "r²SCAN single point with band energies (12 atoms, 270 k-points, bands at 238 k-points): 19 s on 16 vCPUs (Intel Xeon).", "Together these used 26 vCPU-minutes."]}}